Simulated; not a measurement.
{"material": "amorphous Si₃₈Ge₂₂Te₄₀", "family": "selector and phase-change alloys", "design": {"base": "Te", "second": "Si", "second_percent": 38, "third": "Ge", "third_percent": 22, "fourth": null, "fourth_percent": 0}, "nominal_atomic_percent": {"Ge": 22.0, "Si": 38.0, "Te": 40.0}, "method": "One cell of this glass, which learned potentials quenched from the melt and DFT then relaxed. One cell's values scatter about the glass's. The melts were cooled under a load, which was chosen to bring six trial glasses near their measured densities. So fast a quench leaves more disorder than a real glass has, and the composition may really crystallise or unmix. VASP then calculated the cells in r²SCAN+rVV10 at one k-point, without spin. A cell counts as relaxed if no force is over 0.15 eV/Å. A learned potential proposes how the ions follow a strain or a field, and directions in which it slides are pinned. That can leave one cell's modulus a fifth too high. The moduli are Voigt's averages, an upper bound. Neighbours are counted within 0.4 Å of the sum of their covalent radii but not across four-membered rings, and their means are over the atoms. The mean bond length averages each kind of bond's median. The formation energy is from the elements' crystals and molecules, whose runs had their own cutoff and k-meshes, with no correction. The electrons' responses are plain r²SCAN's. The spectrum is of independent electrons on a finer mesh, with the empty bands raised by HSE06's shift. Tauc's line is fitted where α is 100,000 to 400,000 per cm. The index is at 1550 nm, from that spectrum alone. The index leaves out the defects' absorption, below the Tauc gap or under 0.25 eV in r²SCAN. A nearly gapless cell's index can be a fifth from the others'.", "check_against_measurements": {"summary": "Against measurements on chalcogenide films and glasses, this method's mean error, and its root-mean-square error in a change, were: density 3% low and 4% (32 cases, and 1 with no value); Young's modulus 14% low and 20% (32 cases); index 7% high and 11% (18 cases); dielectric constant κ 4% high and 24% (8 cases, and 2 with no value); Tauc gap 22% low and 29% (27 cases). Over amorphous materials of all sorts, they were 1% high and 2% for 50 bond lengths, and 1% high and 13% for 53 coordination numbers. Between like materials the Tauc gap did no better than predicting no change. There were too few cases to judge dielectric constant κ. No formation energy or thermal conductivity was compared.", "properties": {"density": {"bar": "met", "least_change_taken_as_resolved": "10%"}, "Young's modulus": {"bar": "missed, with an error in a change of 20%, against a bar of 13% and 44% for predicting no change", "least_change_taken_as_resolved": "22%"}, "refractive index": {"bar": "missed, with an error in a change of 11%, against a bar of 3.5% and 22% for predicting no change", "least_change_taken_as_resolved": "13%"}, "mean bond length": {"bar": "missed, with an error in a change of 2.7% among films, against a bar of 2% and 22% for predicting no change", "least_change_taken_as_resolved": "4%"}, "mean coordination number": {"bar": "missed, with an error in a change of 13% (15% among films), against a bar of 10% and 69% for predicting no change", "least_change_taken_as_resolved": "17%"}}, "failed": {"Tauc gap, between like materials": "an error in a change of 29%, against a bar of 9% and 24% for predicting no change"}}, "atoms_in_the_cell": {"Ge": 22, "Si": 38, "Te": 40}, "density_g_per_cm3": 4.411, "youngs_modulus_gpa": 39.038, "mean_coordination": 3.18, "mean_bond_length_angstrom": 2.511, "formation_energy_ev_per_atom": 0.091, "bulk_modulus_gpa": 25.424, "shear_modulus_gpa": 15.69, "failures": [], "structure_from_the_learned_potential": {"cubic_cell_side_angstrom": 14.33, "positions_angstrom": {"Ge": [[5.402, 11.015, 9.616], [11.513, 3.551, 3.956], [7.776, 13.858, 7.452], [2.538, 8.139, 11.686], [12.262, 13.998, 13.153], [12.883, 0.808, 0.942], [12.298, 4.497, 13.027], [10.995, 11.661, 1.019], [6.459, 9.126, 10.982], [1.153, 1.506, 12.645], [2.594, 3.81, 3.327], [5.199, 10.73, 2.956], [10.142, 14.017, 8.423], [0.912, 9.867, 9.075], [9.931, 12.918, 13.345], [11.78, 6.946, 12.807], [1.942, 9.59, 3.458], [3.748, 9.824, 14.09], [0.052, 5.855, 1.772], [10.063, 9.472, 1.444], [0.297, 11.459, 11.139], [4.922, 1.199, 4.907]], "Si": [[8.605, 9.173, 12.219], [7.009, 0.159, 9.71], [9.952, 12.713, 2.956], [0.316, 9.518, 1.571], [13.433, 0.967, 11.526], [13.607, 3.877, 5.127], [1.514, 8.527, 14.064], [2.258, 11.094, 7.41], [2.888, 2.918, 11.866], [8.524, 1.61, 4.253], [9.718, 5.181, 3.62], [1.9, 6.224, 0.316], [8.081, 9.134, 0.238], [9.135, 7.141, 4.841], [0.594, 2.108, 0.522], [10.752, 1.553, 4.968], [13.466, 11.61, 1.266], [4.075, 13.411, 5.689], [0.261, 7.066, 7.294], [5.879, 2.307, 9.551], [11.243, 7.572, 0.707], [2.184, 1.747, 2.256], [11.789, 2.854, 1.671], [13.445, 13.601, 2.688], [0.773, 5.162, 3.894], [9.47, 11.272, 4.762], [5.456, 11.501, 5.304], [13.128, 7.823, 1.987], [7.618, 11.761, 6.226], [9.762, 5.91, 1.391], [7.691, 7.928, 7.539], [10.012, 9.091, 3.854], [14.102, 12.467, 13.466], [2.199, 12.977, 4.426], [11.606, 13.803, 4.173], [7.075, 1.311, 6.049], [0.923, 0.403, 3.691], [13.548, 3.974, 0.692]], "Te": [[10.371, 10.876, 11.621], [13.969, 13.699, 9.65], [8.125, 0.017, 2.318], [6.173, 12.856, 11.407], [1.732, 7.097, 5.186], [6.642, 7.545, 5.272], [4.275, 8.348, 2.416], [1.625, 5.161, 12.288], [0.558, 11.442, 5.559], [6.935, 3.389, 7.517], [3.195, 13.374, 8.048], [12.438, 3.194, 10.767], [6.385, 6.955, 9.439], [3.891, 5.145, 1.451], [7.598, 3.824, 3.436], [3.325, 2.706, 9.383], [4.667, 0.993, 2.276], [7.402, 6.786, 1.012], [3.892, 3.513, 5.52], [9.162, 0.999, 10.658], [9.621, 6.983, 11.358], [0.126, 1.564, 5.8], [13.305, 4.885, 7.426], [4.189, 9.656, 6.519], [5.046, 7.81, 12.819], [6.547, 3.832, 11.478], [13.062, 8.953, 7.883], [9.956, 3.727, 14.33], [2.073, 13.581, 13.479], [4.972, 2.31, 13.13], [13.864, 8.453, 12.233], [11.449, 12.148, 6.12], [8.142, 10.35, 8.271], [6.661, 11.209, 0.757], [2.231, 7.497, 8.875], [9.936, 6.844, 7.219], [3.013, 10.833, 11.352], [12.391, 8.257, 4.363], [10.833, 2.055, 7.401], [2.928, 11.932, 2.225]]}}, "structure_relaxed_by_dft": {"cubic_cell_side_angstrom": 14.301, "positions_angstrom": {"Ge": [[5.31, 11.112, 9.613], [11.478, 3.524, 3.949], [7.826, 13.804, 7.496], [2.631, 8.278, 11.699], [12.181, 14.059, 13.129], [12.863, 0.83, 0.947], [12.26, 4.521, 12.994], [10.937, 11.666, 0.973], [6.429, 9.174, 10.922], [1.177, 1.495, 12.565], [2.648, 3.805, 3.284], [5.229, 10.722, 3.041], [10.199, 13.889, 8.534], [0.966, 9.803, 9.123], [9.841, 12.962, 13.262], [11.7, 6.936, 12.788], [1.934, 9.574, 3.469], [3.993, 9.648, 0.063], [0.065, 5.862, 1.808], [10.028, 9.456, 1.433], [14.257, 11.418, 11.086], [4.935, 1.201, 4.924]], "Si": [[8.607, 9.211, 12.141], [7.014, 0.176, 9.737], [9.941, 12.684, 2.94], [0.341, 9.546, 1.517], [13.37, 1.026, 11.491], [13.582, 3.841, 5.098], [1.378, 8.486, 13.927], [2.18, 11.057, 7.402], [2.946, 2.928, 11.848], [8.522, 1.576, 4.254], [9.715, 5.149, 3.593], [1.865, 6.215, 0.293], [8.081, 9.071, 0.189], [9.128, 7.106, 4.794], [0.6, 2.123, 0.476], [10.748, 1.499, 4.966], [13.409, 11.578, 1.208], [4.029, 13.42, 5.742], [0.237, 7.035, 7.318], [5.92, 2.34, 9.538], [11.228, 7.542, 0.726], [2.173, 1.745, 2.225], [11.791, 2.865, 1.659], [13.434, 13.544, 2.654], [0.811, 5.126, 3.902], [9.404, 11.251, 4.749], [5.425, 11.511, 5.395], [13.124, 7.847, 1.984], [7.601, 11.713, 6.259], [9.765, 5.859, 1.382], [7.68, 7.872, 7.538], [9.975, 9.076, 3.843], [14.004, 12.49, 13.384], [2.19, 12.973, 4.423], [11.61, 13.756, 4.145], [7.088, 1.247, 6.054], [0.908, 0.409, 3.654], [13.532, 4.01, 0.666]], "Te": [[10.391, 10.912, 11.552], [13.712, 13.685, 9.6], [8.202, 0.077, 2.218], [6.202, 12.823, 11.466], [1.754, 7.015, 5.251], [6.636, 7.479, 5.265], [4.329, 8.296, 2.487], [1.724, 5.217, 12.209], [0.531, 11.422, 5.503], [6.997, 3.365, 7.459], [3.066, 13.365, 8.071], [12.446, 3.277, 10.723], [6.365, 6.92, 9.437], [3.906, 5.1, 1.331], [7.575, 3.807, 3.469], [3.364, 2.775, 9.36], [4.622, 0.918, 2.267], [7.402, 6.725, 0.977], [3.996, 3.593, 5.455], [9.179, 1.011, 10.703], [9.549, 6.96, 11.327], [0.136, 1.532, 5.792], [13.267, 4.834, 7.395], [4.152, 9.639, 6.572], [5.076, 7.739, 12.776], [6.585, 3.872, 11.467], [13.01, 8.913, 7.942], [9.948, 3.653, 0.0], [2.054, 13.516, 13.475], [5.041, 2.268, 13.083], [13.804, 8.329, 12.071], [11.361, 12.156, 6.123], [8.143, 10.292, 8.28], [6.544, 11.093, 0.658], [2.223, 7.403, 8.916], [9.915, 6.75, 7.176], [2.786, 10.979, 11.23], [12.402, 8.392, 4.35], [10.845, 1.959, 7.405], [2.955, 11.899, 2.242]]}}, "run_times": ["melt and quench on a learned NEP in LAMMPS, and an anneal on PET-MAD-S 1.6, 6 runs (100 atoms): 1,336 to 1,446 s each on 4 vCPUs (AMD EPYC).", "r²SCAN+rVV10 relaxation in VASP, 6 runs (100 atoms): 298 to 887 s each on 16 vCPUs (AMD EPYC, Intel Xeon).", "r²SCAN response to a field in VASP, 3 runs (100 atoms): 2,886 to 3,622 s each on 16 vCPUs (AMD EPYC).", "r²SCAN+rVV10 force constants in VASP, 3 runs (100 atoms): 566 to 714 s each on 16 vCPUs (AMD EPYC).", "r²SCAN+rVV10 elastic constants in VASP, 6 runs (100 atoms): 885 to 3,074 s each on 16 vCPUs (AMD EPYC).", "HSE06 levels in VASP, 4 runs (100 atoms): 113 to 251 s each on 16 vCPUs (AMD EPYC, Intel Xeon).", "r²SCAN optical spectrum in VASP, 4 runs (100 atoms): 506 to 702 s each on 16 vCPUs (AMD EPYC).", "r²SCAN response to a field in VASP, with no result: 52 s on 16 vCPUs (Intel Xeon)."]}